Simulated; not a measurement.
{"film": "amorphous La₂Hf₂O₇", "guest": "Na", "method": "Plane-wave PAW DFT in our DFT code, at Γ, in fixed periodic cells with one added atom of the guest. Many starts were proposed by a learned potential, and r²SCAN found every structure here, with a cutoff of 330 eV, coarse grids and a held total spin. Energies are single points at those structures, with a free spin and the program's search for lower electronic states, in r²SCAN, r²SCAN+rVV10 and PBEsol at 570 eV, and in HSE06 and DD-PBE0 at 510 eV. (The cutoffs are smooth, and the program's warnings quote their upper ends, 10% higher.) Another method may prefer another site, spin or path than r²SCAN's. DD-PBE0 is PBE0 with 1/ε∞ of exact exchange, here 0.24. A full shell with a wide gap was tested for a magnetic state only in r²SCAN. There is no spin–orbit coupling, and no thermal or zero-point term. A cell's highest filled and lowest empty Kohn–Sham levels are given where they lie at the guest, shifted for its images, which can put them outside the gap.", "cells": "The film is modelled by 6 periodic cells, with no surface, which were chosen from 8 for a low energy and a wide gap. First the learned potential PET-MAD-S 1.6 quenched them from the melt at a median rate of about 80 K/ps, with springs to keep hot anions from pairing. r²SCAN, in an earlier build of our DFT code, then aged each by keeping whichever of over 100 local disturbances lowered it, and r²SCAN+rVV10 relaxed it to zero stress. This record uses 2 of them.", "check_against_measurements": "We found no measured energy of solution or charge level to check these against. Ten ions' bonds in silica, two silicate glasses and As₂Se₃ were a mean of 3.7% from those in X-ray absorption, and mostly too long, which missed our mark of 3%. The measured ions have compensating charges nearby, which these lack, and six are in a glass of another composition.", "known_errors": "Cells scatter by a median 0.14 eV, and in 10 trials another seed's first search moved the stablest energy by a mean of 0.15 eV (each about 6% of a typical one), and at worst by 0.65 eV. In cells four times as large, 9 energies at charge +1 moved by a mean of 0.02 eV (about 1%), 16 at +2 by 0.10 eV (2%), and 10 at higher charges by 0.25 eV (5%), and at worst by 0.53 eV. About a tenth of charged sites have a potential that is centred away from the guest, and can be further off. VASP's r²SCAN, at the same structures, differed from 21 energies of solution by a mean of 0.04 eV (1.5%). A search twice as hard found a site over 0.1 eV lower for 16 of 81 charges, and ended that much higher for 3. Real films have rarer and deeper sites, and other defects, than a few small cells do, and their density may differ.", "film_alone": {"atoms_in_a_cell": {"Hf": 20, "La": 20, "O": 70}, "density_g_per_cm3": 7.73, "r²SCAN_permittivity_at_Γ_as_a_median_of_three_cells": {"static": 21.91, "optical": 4.13}, "gap_at_Γ_eV": {"r²SCAN": 4.1, "r²SCAN+rVV10": 4.03, "PBEsol": 3.6, "HSE06": 5.19, "DD-PBE0": 5.84}}, "definitions": "An energy of solution is that of moving one atom from its own crystal (bcc Na, relaxed in each semilocal method on a dense mesh), or from the vacuum, to the lowest site found in a cell. Any electrons go to or from the middle of that method's gap. A real contact sets another Fermi level, and each eV higher adds the charge × 1 eV, so a negative energy needn't mean that the metal dissolves. A charge is the whole cell's, and needn't be the guest's oxidation state. Its images are corrected by Kumagai and Oba's scheme. Charges from 0 to +1 were tried. A learned potential relaxed over 100 starts in a cell, in its voids and its bonds, and at each charge r²SCAN relaxed the lowest few and some others. The guest replaces no atom, so a slow reaction with the film could end lower. A charge has values only if r²SCAN leaves no loose electron, hole or spin in the film in at least half of the cells, though the film's own bonds may take up or give a pair of electrons. A level under 0 or over the gap lies in a band. Two of the film's atoms count as bonded up to 0.33 Å over their covalent radii's sum, unless both are Si, Ge, B or P and they share two or more N, O or C neighbours. A bond is listed as broken or made only if their distance also changes by over 0.5 Å, and a metal's contacts with metals, Si or Ge aren't listed.", "stablest_charge_at_mid-gap": {"r²SCAN": "+1", "r²SCAN+rVV10": "+1", "PBEsol": "+1", "HSE06": "+1", "DD-PBE0": "+1"}, "its_mean_energy_of_solution_eV": {"from_its_crystal": {"r²SCAN": -1.21, "r²SCAN+rVV10": -1.38, "PBEsol": -1.11}, "from_the_free_atom": {"r²SCAN": -2.29, "r²SCAN+rVV10": -2.51, "PBEsol": -2.26, "HSE06": -2.23, "DD-PBE0": -2.24}}, "references'_moments_μB": {"the_free_atom": 1.0}, "methods_agree_on": {"the_sign_from_its_crystal": true, "the_sign_from_the_free_atom": true}, "by_charge": {"+1": {"mean_from_its_crystal_eV": {"r²SCAN": -1.21, "r²SCAN+rVV10": -1.38, "PBEsol": -1.11}, "mean_from_the_free_atom_eV": {"r²SCAN": -2.29, "r²SCAN+rVV10": -2.51, "PBEsol": -2.26, "HSE06": -2.23, "DD-PBE0": -2.24}, "r²SCAN_lowest_sites": {"cell 1": {"from_its_crystal_eV": -1.24, "charge_correction_in_that_eV": 0.08, "film's_bonds_changed": {"broken": {"Hf–O": 1, "La–O": 7}, "made": {"Hf–O": 1, "La–O": 6}}, "neighbours_Å": "O 2.30, O 2.35, O 2.39, O 2.40, O 2.57, O 2.76, La 3.06, La 3.39", "guest's_Bader_charge_e": 0.86, "cell's_moment_μB": 0, "atoms_within_3.6_Å_of_the_guest_xyz": "O 0.47 1.96 -1.10; O -1.73 -0.04 -1.59; O -1.78 1.31 0.93; O 1.09 0.49 2.07; O 2.54 -0.03 -0.42; O -1.85 -1.92 0.70; Hf -2.90 -0.29 -0.07; La 0.60 2.72 1.27; Hf 2.79 -0.41 1.59; Hf 2.40 1.74 -1.55; La 0.59 -3.14 -1.14; La -0.90 1.45 -3.07"}, "cell 2": {"from_its_crystal_eV": -1.18, "charge_correction_in_that_eV": 0.07, "film's_bonds_changed": {"broken": {"Hf–O": 1, "La–O": 4}, "made": {"La–O": 7}}, "neighbours_Å": "O 2.24, O 2.27, O 2.30, O 2.40, O 2.66, La 2.95", "guest's_Bader_charge_e": 0.86, "cell's_moment_μB": 0, "atoms_within_3.6_Å_of_the_guest_xyz": "O -1.88 -0.65 -1.02; O 1.27 1.83 -0.48; O 1.17 -1.83 -0.78; O -0.42 -1.73 1.61; O -0.80 1.36 2.14; O -2.11 1.94 -0.67; La -2.73 0.18 1.10; La 2.34 -0.14 -1.93; Hf 0.47 -3.12 0.54; O 0.52 0.69 -3.19; La 0.54 -0.28 3.31; O 2.69 -0.67 2.26; La -0.02 2.76 -2.29; La 0.18 3.32 1.37"}}}}, "charges_with_no_value": {"0": "In r²SCAN an electron lies in the film, away from the guest, in most or all of the cells."}, "doubts": ["Some of these results are doubtful; see the notes after them."], "notes_on_the_results": {"doubts": ["At charge +1 in cell 2, the film ends 0.08 eV lower in r²SCAN once the guest is taken out again, and that gain isn't counted."]}, "run_times": ["the guest's starting places, by geometry alone, 2 runs: 10 to 11 s each on 4 vCPUs (AMD EPYC 9755).", "relaxations with a learned potential, and not DFT, 8 runs (111 atoms): 7 to 20 s each on one shared H100.", "relaxations at each charge, in r²SCAN at the searches' cutoff, in our DFT code, 2 runs (111 atoms): 41 to 70 s each on one H100.", "relaxations at each charge, in r²SCAN at the searches' cutoff, in our DFT code (111 atoms): 276 s on 4 vCPUs (AMD EPYC 9755).", "single points in r²SCAN, then r²SCAN+rVV10, then PBEsol, with the search for lower states, in our DFT code, 6 runs (110 to 111 atoms): 209 to 555 s each on 8 vCPUs (AMD EPYC 9755, Intel Xeon).", "single points in HSE06, then DD-PBE0, with the search for lower states, in our DFT code, 6 runs (110 to 111 atoms): 18 to 46 s each on one H100.", "relaxations of the film with the guest taken out, in r²SCAN at the searches' cutoff, in our DFT code, 2 runs (110 atoms): 282 to 420 s each on 4 vCPUs (AMD EPYC 9755).", "single points in r²SCAN, with the search for lower states, in our DFT code, 2 runs (110 atoms): 130 to 276 s each on 8 vCPUs (AMD EPYC 9755).", "the free atom in r²SCAN, in our DFT code (1 atoms): 24 s on 8 vCPUs (AMD EPYC).", "the free atom in r²SCAN+rVV10, in our DFT code (1 atoms): 30 s on 8 vCPUs (AMD EPYC).", "the free atom in PBEsol, in our DFT code (1 atoms): 10 s on 8 vCPUs (AMD EPYC).", "the free atom in HSE06, in our DFT code (1 atoms): 23 s on 8 vCPUs (AMD EPYC).", "the free atom in DD-PBE0, in our DFT code (1 atoms): 26 s on 8 vCPUs (AMD EPYC).", "the guest's own crystal, relaxed in r²SCAN, in our DFT code (1 atoms): 10 s on 8 vCPUs (AMD EPYC).", "the guest's own crystal, relaxed in r²SCAN+rVV10, in our DFT code (1 atoms): 10 s on 8 vCPUs (AMD EPYC).", "the guest's own crystal, relaxed in PBEsol, in our DFT code (1 atoms): 8 s on 8 vCPUs (AMD EPYC)."]}